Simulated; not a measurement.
{"formula": "C16H13BF2O3", "space_group": "P-1", "property": "electric field gradients and quadrupole couplings", "method": {"name": "r²SCAN+rVV10", "program": "dft", "known_error": "In our tests on 74 crystals, 83 quadrupole couplings of various elements lay typically 10% from the measured ones, and within 25% four times in five, though small ones can be far off."}, "notes": ["The gradients are for atoms at rest. Vzz is the tensor's principal value of largest size. A coupling is the size of eQVzz/h, for the isotope's tabulated quadrupole moment Q (Stone, IAEA, INDC(NDS)-0833, 2021). A site's number counts its element's sites in the structure's order.", "Our tests had no ²H. Where water or a CH₃, NH₃ or NH₄ group turns, a measured coupling is an average, and can be far smaller."], "caution": "Some of these results are doubtful; see the notes after them.", "values": {"sites": {"C1": {"Vzz_1e21_V_per_m2": 3.48, "asymmetry": 0.11}, "C2": {"Vzz_1e21_V_per_m2": 2.12, "asymmetry": 0.36}, "C3": {"Vzz_1e21_V_per_m2": 3.18, "asymmetry": 0.15}, "C4": {"Vzz_1e21_V_per_m2": 1.59, "asymmetry": 0.7}, "C5": {"Vzz_1e21_V_per_m2": 2.26, "asymmetry": 0.32}, "C6": {"Vzz_1e21_V_per_m2": -3.77, "asymmetry": 0.22}, "C7": {"Vzz_1e21_V_per_m2": 3.48, "asymmetry": 0.08}, "C8": {"Vzz_1e21_V_per_m2": -4.03, "asymmetry": 0.79}, "C9": {"Vzz_1e21_V_per_m2": 3.12, "asymmetry": 0.04}, "C10": {"Vzz_1e21_V_per_m2": 2.89, "asymmetry": 0.17}, "C11": {"Vzz_1e21_V_per_m2": 4.9, "asymmetry": 0.1}, "C12": {"Vzz_1e21_V_per_m2": 0.7, "asymmetry": 0.85}, "C13": {"Vzz_1e21_V_per_m2": 3.47, "asymmetry": 0.17}, "C14": {"Vzz_1e21_V_per_m2": 3.12, "asymmetry": 0.17}, "C15": {"Vzz_1e21_V_per_m2": -3.97, "asymmetry": 0.79}, "C16": {"Vzz_1e21_V_per_m2": 2.19, "asymmetry": 0.64}, "H1": {"Vzz_1e21_V_per_m2": 2.91, "asymmetry": 0.04, "isotope": "2H", "quadrupole_coupling_size_MHz": 0.201, "highest_NQR_line_MHz": 0.153}, "H2": {"Vzz_1e21_V_per_m2": 2.93, "asymmetry": 0.07, "isotope": "2H", "quadrupole_coupling_size_MHz": 0.202, "highest_NQR_line_MHz": 0.155}, "H3": {"Vzz_1e21_V_per_m2": 2.91, "asymmetry": 0.07, "isotope": "2H", "quadrupole_coupling_size_MHz": 0.201, "highest_NQR_line_MHz": 0.154}, "H4": {"Vzz_1e21_V_per_m2": 2.89, "asymmetry": 0.08, "isotope": "2H", "quadrupole_coupling_size_MHz": 0.2, "highest_NQR_line_MHz": 0.154}, "H5": {"Vzz_1e21_V_per_m2": 2.87, "asymmetry": 0.06, "isotope": "2H", "quadrupole_coupling_size_MHz": 0.198, "highest_NQR_line_MHz": 0.152}, "H6": {"Vzz_1e21_V_per_m2": 2.86, "asymmetry": 0.09, "isotope": "2H", "quadrupole_coupling_size_MHz": 0.198, "highest_NQR_line_MHz": 0.153}, "H7": {"Vzz_1e21_V_per_m2": 2.7, "asymmetry": 0.09, "isotope": "2H", "quadrupole_coupling_size_MHz": 0.187, "highest_NQR_line_MHz": 0.144}, "H8": {"Vzz_1e21_V_per_m2": 2.91, "asymmetry": 0.06, "isotope": "2H", "quadrupole_coupling_size_MHz": 0.201, "highest_NQR_line_MHz": 0.154}, "H9": {"Vzz_1e21_V_per_m2": 2.99, "asymmetry": 0.12, "isotope": "2H", "quadrupole_coupling_size_MHz": 0.206, "highest_NQR_line_MHz": 0.161}, "H10": {"Vzz_1e21_V_per_m2": 2.84, "asymmetry": 0.05, "isotope": "2H", "quadrupole_coupling_size_MHz": 0.196, "highest_NQR_line_MHz": 0.15}, "H11": {"Vzz_1e21_V_per_m2": 2.77, "asymmetry": 0.09, "isotope": "2H", "quadrupole_coupling_size_MHz": 0.191, "highest_NQR_line_MHz": 0.148}, "H12": {"Vzz_1e21_V_per_m2": 2.68, "asymmetry": 0.09, "isotope": "2H", "quadrupole_coupling_size_MHz": 0.185, "highest_NQR_line_MHz": 0.143}, "H13": {"Vzz_1e21_V_per_m2": 2.84, "asymmetry": 0.08, "isotope": "2H", "quadrupole_coupling_size_MHz": 0.196, "highest_NQR_line_MHz": 0.151}, "B": {"Vzz_1e21_V_per_m2": 0.32, "asymmetry": 0.44, "Vzz_axis": "at 90° to its shortest bond (to F)", "isotope": "11B", "quadrupole_coupling_size_MHz": 0.316, "highest_NQR_line_MHz": 0.163}, "O1": {"Vzz_1e21_V_per_m2": 13.1, "asymmetry": 0.3, "isotope": "17O", "quadrupole_coupling_size_MHz": 8.1, "highest_NQR_line_MHz": 2.39}, "O2": {"Vzz_1e21_V_per_m2": 16.6, "asymmetry": 0.55, "isotope": "17O", "quadrupole_coupling_size_MHz": 10.3, "highest_NQR_line_MHz": 2.93}, "O3": {"Vzz_1e21_V_per_m2": 13.1, "asymmetry": 0.29, "isotope": "17O", "quadrupole_coupling_size_MHz": 8.08, "highest_NQR_line_MHz": 2.39}, "F1": {"Vzz_1e21_V_per_m2": 14.6, "asymmetry": 0.03}, "F2": {"Vzz_1e21_V_per_m2": 14.1, "asymmetry": 0.04}}}, "structure": {"cell": {"a": 7.498, "b": 8.806, "c": 10.733, "alpha": 74.32, "beta": 80.76, "gamma": 70.6}, "sites": [["C", "2i", 0.0141, 0.2377, 0.3842], ["C", "2i", 0.0229, 0.5197, 0.1929], ["C", "2i", 0.0878, 0.465, 0.6932], ["C", "2i", 0.0945, 0.6062, 0.5945], ["C", "2i", 0.1241, 0.2205, 0.2698], ["C", "2i", 0.1281, 0.3624, 0.1726], ["C", "2i", 0.1973, 0.9846, 0.7869], ["C", "2i", 0.2124, 0.5958, 0.4744], ["C", "2i", 0.235, 0.8318, 0.8753], ["C", "2i", 0.2756, 0.9954, 0.6594], ["C", "2i", 0.3173, 0.2015, 0.0262], ["C", "2i", 0.3377, 0.4485, 0.4482], ["C", "2i", 0.3524, 0.6905, 0.8371], ["C", "2i", 0.3938, 0.8555, 0.6204], ["C", "2i", 0.4399, 0.4485, 0.3285], ["C", "2i", 0.4348, 0.7014, 0.7095], ["H", "2i", 0.0082, 0.1285, 0.4588], ["H", "2i", 0.0294, 0.6272, 0.1162], ["H", "2i", 0.1036, 0.0943, 0.8165], ["H", "2i", 0.171, 0.3425, 0.6811], ["H", "2i", 0.1757, 0.8234, 0.9749], ["H", "2i", 0.2039, 0.0983, 0.2557], ["H", "2i", 0.2136, 0.1362, 0.0342], ["H", "2i", 0.2425, 0.1136, 0.5895], ["H", "2i", 0.3545, 0.3347, 0.5212], ["H", "2i", 0.3811, 0.5714, 0.9056], ["H", "2i", 0.3779, 0.2283, 0.9267], ["H", "2i", 0.4289, 0.1257, 0.0908], ["H", "2i", 0.4499, 0.8662, 0.52], ["B", "2i", 0.3304, 0.7492, 0.2716], ["O", "2i", 0.1956, 0.7358, 0.3879], ["O", "2i", 0.2269, 0.3595, 0.0571], ["O", "2i", 0.4272, 0.5866, 0.2405], ["F", "2i", 0.232, 0.8539, 0.1674], ["F", "2i", 0.4659, 0.8123, 0.2955]], "relaxed_in": "r²SCAN+rVV10", "starting_structure": "a measured one from the Crystallography Open Database"}, "ground_state": {"method": "r²SCAN+rVV10", "program": "dft", "energy_above_hull_meV_per_atom": 177, "magnetic_order": "none"}, "notes_on_the_results": {"notes": ["By Löwdin's projections, B's p orbital along the axis of Vzz holds 0.56 electrons, and the two across it 0.53 each on average. These counts move charge from anions to cations, so they compare only between sites with like neighbours, and to about 0.03 electron. In our tests an imbalance of under 0.2 electron followed the gradient poorly.", "Where the asymmetry is near 1, Vzz's sign and axis say little.", "The remaining notes are on the crystal's structure and ground state.", "Its volume ends 10% smaller and its cell's a ends 7% shorter than in the measured structure from which it began. The calculation leaves out thermal and zero-point expansion.", "In our tests on crystals of molecules, so narrow a gap in r²SCAN+rVV10 was typically 25 to 40% narrower than HSE06's, which may itself be too narrow."]}, "run_times": {"this_property": ["r²SCAN+rVV10 single point with electric field gradients (70 atoms, 60 k-points): 16 s on 16 vCPUs (AMD EPYC).", "r²SCAN+rVV10 single point (70 atoms, 60 k-points): 33 s on 16 vCPUs (AMD EPYC).", "Together these used 13 vCPU-minutes."]}}